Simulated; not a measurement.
{"film": "amorphous In–Ga–Zn oxide (In:Ga:Zn = 5:1:6)", "defect": "one H in an oxygen vacancy", "method": "Plane-wave PAW DFT in VASP 6.6.1, with the potentials In_d, Ga_d_GW, Zn, O and H, at 450 eV, in a periodic amorphous cell of about 72 metal atoms, made self-consistent at the one k-point (¼, ¼, ¼). Each run begins with a rough one in PBEsol, which in a charged cell gives a BRMIX warning, as it starts from neutral atoms. Every run is a single point at a structure that r²SCAN relaxed in our DFT code, in a cell that a learned potential had quenched. A defect's structure is a minimum from a search about one site. It needn't be the lowest there, nor its charge the stable one. The cell has one defect for about 100 O, and a uniform background cancels any charge. Its O are matched to the perfect film's by the least movement, which also names any vacant site, and a distance from the defect is from the nearest of that site and its H. r²SCAN and LAK are meta-GGAs, and HSE06 is a screened hybrid. A shift is a core electron's binding energy, as XPS sees it, less its element's mean in the perfect cell. An initial-state shift has no hole, and is that of the depth of r²SCAN's 1s level, for the metals too. A shift with the hole comes from the cost in total energy of taking an electron from one atom's O 1s, In 3d, Ga 2p or Zn 2p shell and out of the cell, while the valence electrons relax, without spin, and the atoms and the other core electrons are held. That cost less the 1s level's depth is set against its mean over eight O, or two atoms of that metal, drawn at random from the perfect cell, and the difference is added to the initial-state shift. A defect's cell is aligned with the perfect one on the levels of the half of the atoms that lie furthest from the defect. The atoms described are any hydroxyl's O, the nearest metal to any H on metal and, where electrons are trapped, the nearby metal or pair of metals whose spheres gain most s electrons in r²SCAN. Beside an H, those must also match the metals that hold the electrons in our DFT code. If that leaves no O or no metal, the most changed one is added, which is that within 4 Å whose 1s level the defect moves most, up or down. In, Ga and Zn count as bonded to O within 2.65, 2.35 and 2.5 Å, and to H within 2.45, 2.2 and 2.25, and H to O within 1.3.", "film's_making": "The film is modelled by 7 cubic, periodic and stoichiometric cells of 162 atoms, with no surface and no hydrogen of their own. A learned potential cooled each from a melt, at 10 K/ps from 1,900 to 700 K, at no pressure. 1 more of this film's cells was dropped for beginning to crystallise. r²SCAN relaxed the cells to zero pressure, though a cube keeps a shear stress of about 1 GPa, and aged them: it put a vacancy (neutral, and +2) or a proton at each O, or a hydride beside each metal atom, relaxed, undid that and relaxed again, and kept any form that was over 0.04 eV lower with no O–O or metal–metal bond. A wider search can still find lower ones. A sputtered or ALD film isn't made so, and its structure may differ.", "known_errors": "An initial-state shift can have the wrong sign beside a defect: in our first 450 or so defects, r²SCAN's hole added 0.4 to 1.0 eV at a hydroxyl, and took 0.3 to 1.0 eV from a metal with trapped electrons, 0.2 ± 0.1 from a hydride's metal and 0.1 ± 0.2 from an O beside a vacancy. Beside a charged defect that was alone, with no free carriers, the shifts would be roughly 0.2 eV higher for each positive charge and lower for each negative one, which can be 100% of them, and that isn't added. The few drawn atoms leave the zero of the shifts with a hole unsure by about 0.04 eV, or 8% of a shift of 0.5 eV. In five defects' cells, a cutoff of 600 eV or four k-points moved r²SCAN's shifts by at most 0.01 eV, or 2% of their mean size. Between gases, such shifts were within about 5% of those of PySCF with all electrons, though each metal had only two or three gases. No larger cell was tried, and no second code has repeated a film.", "lab_check": "Against hydroxyls' measured O 1s shifts in eight crystalline hydroxides and oxyhydroxides, r²SCAN's were 14% (0.16 eV) off on average, mostly too small, which passes our bar of 25%. LAK's and HSE06's were 12% off. In amorphous InGaZnO₄, ZnGa₂O₄ and ZnAl₂O₄, seven separations of O 1s from a metal's line, less the same in that metal's own oxide, were 92% (0.23 eV) off in r²SCAN, which misses that bar, though the sources themselves scatter by 0.1 to 0.3 eV. The shifts of metal–metal bonds in GaSe and InSe had the right sign and were 33% too small, but are too few for a test. No shift at a vacancy or a hydride was checked.", "series": "XPS shifts: single H atoms in oxygen vacancies in amorphous In–Ga–Zn oxide (In:Ga:Zn = 5:1:6)", "cell": {"name": "cell 6, site 120", "atoms_with_no_defect": "In30 Ga6 Zn36 O90", "side_Å": 12.75, "film's_density_g/cm³": 6.14}, "charge": "−1", "hydrogen_is": "H on metal", "metals_about_the_vacant_site_in_the_perfect_film": "In2Zn2", "atoms_within_4_Å_of_the_defect_or_described_below,_by_their_numbers_in_this_cell,_xyz_in_Å": "the vacant site: 0.63 -0.13 0.23; H 161: 0.00 0.00 0.00; Zn 42: -1.48 0.20 0.87; In 4: 0.43 0.28 -1.74; Zn 37: 1.25 -0.54 2.09; In 10: 2.67 -1.33 0.07; O 96: -0.80 -1.08 2.19; O 87: -1.23 1.88 -1.43; O 86: 1.09 -2.84 0.08; O 110: -1.00 -1.52 -2.18; O 147: 1.85 1.99 -1.46; O 100: 2.60 -0.62 -1.98; O 108: -2.98 -0.39 -0.22; Zn 67: -0.47 -2.81 1.34; O 152: -1.82 1.85 1.82; O 77: 1.19 1.08 3.12; Zn 70: -2.37 -2.17 -0.84; Zn 55: -0.06 2.40 2.53; O 85: 0.02 3.64 0.97; In 0: -1.79 3.33 0.06; O 90: 2.05 -1.92 3.26; O 72: 0.23 0.95 -3.70; In 23: 3.81 1.35 -1.49; In 20: -3.38 1.22 -1.59", "about_this_form": ["In r²SCAN this form's highest filled level lies over the conduction edge or within 0.3 eV of it, so in a larger cell the band may take its electrons.", "Its H is bonded as at charge +1, and metals nearby trap the two further electrons. Except in Ga-rich films with no In, such forms nearly always lie over their site's form at +1 in HSE06, even with the Fermi level at the conduction edge."], "atoms": [{"line": "O 1s of atom 90", "is": "the most changed O within 4 Å", "neighbours_(and_how_many_O_each_metal_has)": "Zn at 1.96 Å (5 O), Zn at 1.98 Å (3 O), Zn at 1.99 Å (5 O), Zn at 2.30 Å (5 O), Zn at 2.44 Å (5 O)", "from_the_defect_Å": 3.79, "in_the_perfect_film": "Zn at 1.93 Å (4 O), Zn at 2.02 Å (4 O), Zn at 2.05 Å (5 O), In at 2.16 Å (6 O)", "moved_from_there_Å": 1.38, "initial-state_shift_in_r²SCAN_eV": -0.74, "of_which_the_change_from_the_perfect_film_eV": -0.67, "shift_with_the_hole_eV": {"r²SCAN": -1.04, "LAK": -1.14, "HSE06": -1.14}}, {"line": "Zn 2p of atom 42", "is": "the nearest metal to an H on metal", "neighbours": "O at 1.93, 1.95 and 1.96 Å; H at 1.73 Å; nearest metal Zn at 3.00 Å", "from_the_defect_Å": 1.73, "in_the_perfect_film": "O at 1.96, 1.96, 2.00 and 2.12 Å; nearest metal Zn at 2.74 Å", "moved_from_there_Å": 0.12, "initial-state_shift_in_r²SCAN_eV": 0.38, "of_which_the_change_from_the_perfect_film_eV": 0.35, "shift_with_the_hole_eV": {"r²SCAN": 0.06, "LAK": 0.01, "HSE06": 0.03}}, {"line": "In 3d of atom 10", "is": "a metal with a share of the trapped electrons", "neighbours": "O at 2.17, 2.17, 2.18 and 2.48 Å; nearest metal Zn at 2.59 Å", "from_the_defect_Å": 2.36, "in_the_perfect_film": "O at 2.09, 2.11, 2.16, 2.17, 2.31 and 2.40 Å; nearest metal Zn at 2.90 Å", "moved_from_there_Å": 0.24, "s_electrons_gained_in_r²SCAN": 0.22, "initial-state_shift_in_r²SCAN_eV": 0.0, "of_which_the_change_from_the_perfect_film_eV": 0.0, "shift_with_the_hole_eV": {"r²SCAN": -0.59, "LAK": -0.6, "HSE06": -0.65}}], "other_atoms_within_4_Å": {"columns": "the atom (and its neighbours), its distance from the defect in Å, its initial-state shift in r²SCAN, and the change in that from the perfect film, in eV", "rows": ["In 4 (5 O and 1 H, was 6 O) 1.81 0.42 0.52", "Zn 37 (3 O, was 4 O) 2.00 0.32 0.38", "O 96 (Zn4) 2.57 0.10 0.07", "O 87 (In4) 2.67 -0.34 -0.13", "O 86 (In2Zn2, was In2Zn) 2.75 -0.40 -0.04", "O 110 (In2Zn2) 2.84 0.11 0.09", "O 147 (In3) 2.98 -0.10 0.17", "O 100 (In4) 2.99 0.13 -0.03", "O 108 (InZn3) 3.02 0.25 0.06", "Zn 67 (4 O) 3.10 -0.20 -0.19", "O 152 (In2Zn2) 3.17 -0.09 0.09", "O 77 (Zn4) 3.19 -0.16 -0.11", "Zn 70 (4 O) 3.32 0.22 0.00", "Zn 55 (4 O) 3.48 -0.38 0.10", "O 85 (InGaZn) 3.77 -0.24 0.04", "In 0 (5 O) 3.78 -0.29 0.02", "O 72 (In2Ga) 3.83 0.12 0.03", "In 23 (5 O) 3.91 0.10 -0.01", "In 20 (6 O) 3.93 -0.55 0.01"]}, "initial-state_shifts_in_r²SCAN_of_the_cell's_89_O": {"mean_change_from_the_perfect_film_of_the_12_within_4_Å_eV": -0.04, "greatest_eV": {"here": 0.73, "at_the_same_sites_in_the_perfect_film": 0.93}, "number_over_+0.8_eV": {"here": 0, "at_the_same_sites_in_the_perfect_film": 1}}, "rough_addition_to_the_shifts_beside_the_defect_if_it_were_alone,_with_no_background_or_free_carriers,_as_a_point_charge_in_the_film's_calculated_static_permittivity_eV": -0.19, "mean_seconds_for_one_hole_on_16_vCPUs,_with_the_last_two_starting_from_r²SCAN's_orbitals": {"the start in PBEsol": 196, "r²SCAN": 397, "LAK": 466, "HSE06": 2542}, "run_times": ["r²SCAN ground state, with core levels and field gradients, in VASP, 2 runs (162 atoms): 324 to 634 s each on 16 vCPUs (AMD EPYC, Intel Xeon).", "single points with a core hole in r²SCAN, then LAK, then HSE06, in VASP, 3 runs (162 atoms): 2,678 to 4,569 s each on 16 vCPUs (AMD EPYC, Intel Xeon).", "LAK ground state, with core levels and field gradients, in VASP (162 atoms): 892 s on 16 vCPUs (AMD EPYC).", "HSE06 ground state, with core levels and field gradients, in VASP (162 atoms): 2,130 s on 16 vCPUs (AMD EPYC)."]}